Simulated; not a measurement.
{"formula": "Sc2Pt3CuSi4", "space_group": "P-4m2", "property": "relaxed structure and formation energy", "method": {"name": "r²SCAN", "program": "dft", "known_error": "On alloys and other crystals with few anions or none in our tests, it missed measured formation enthalpies by 0.05 eV per atom and volumes by 1.5% on average. Its competing phases and elements may have used one too. Put on one zero, their energies agreed within 0.13 meV per atom in nine of ten, but about one magnetic run in fifty ended in another state."}, "notes": ["A learned potential took the relaxation's first steps, and DFT finished it. No distortion of lower symmetry was looked for, except any that an order of spins or orbitals brings, so the crystal may be unstable against one.", "The values with spin–orbit coupling rest on a further run, with no atom moved. All the others leave it out.", "The hull is built from a list of measured and predicted phases of these elements, in the same method. Most of those were relaxed by a learned potential and then loosely by DFT, which in a few left the potential's cell as it was.", "In our tests the cohesive energies of 22 transition metals missed by 0.4 eV per atom on average, and a compound carries its elements' errors in proportion.", "The states at the Fermi level are averaged over about 0.1 eV.", "A label such as Pt1 counts that element's sites, in the structure's order.", "The formation energy is relative to hcp Sc (ferromagnetic in r²SCAN, unlike the real metal; the moments lower that metal by about 40 meV per Sc atom), fcc Pt, fcc Cu and diamond Si.", "Our list of phases has no other structure of this formula, so none was compared."], "structure": {"cell": {"a": 3.9, "c": 10.433}, "sites": [["Sc", "2g", 0, 0.5, 0.2306], ["Pt", "1a", 0, 0, 0], ["Pt", "2g", 0, 0.5, 0.6368], ["Cu", "1b", 0.5, 0.5, 0], ["Si", "1c", 0.5, 0.5, 0.5], ["Si", "1d", 0, 0, 0.5], ["Si", "2g", 0, 0.5, 0.8623]], "relaxed_in": "r²SCAN", "before_relaxation": {"source": "a calculated one from the Alexandria database", "space_group": "P-4m2", "cell": {"a": 3.932, "c": 10.481}, "sites": [["Sc", "2g", 0, 0.5, 0.2295], ["Pt", "1a", 0, 0, 0], ["Pt", "2g", 0, 0.5, 0.6368], ["Cu", "1b", 0.5, 0.5, 0], ["Si", "1c", 0.5, 0.5, 0.5], ["Si", "1d", 0, 0, 0.5], ["Si", "2g", 0, 0.5, 0.8628]]}}, "values": {"formation_energy_eV_per_atom": -0.92, "energy_above_hull_meV_per_atom": 2, "cohesive_energy_eV_per_atom": 5.69, "band_gap_eV": 0.0, "states_at_fermi_level_per_eV_per_atom": 0.44, "unenhanced_sommerfeld_coefficient_mJ_per_K2_per_mol_of_atoms": 1.03, "density_g_per_cm3": 8.91, "volume_Å3_per_atom": 15.87, "magnetic_order": "none", "formation_energy_with_spin_orbit_eV_per_atom": -0.917, "band_gap_with_spin_orbit_eV": 0.0, "states_at_fermi_level_with_spin_orbit_per_eV_per_atom": 0.44, "dimensions_of_bonding": 3, "is_polar": false, "nearest_neighbours_Å": {"Pt–Si": 2.35, "Cu–Si": 2.42, "Sc–Si": 2.92}, "neighbours": {"Sc": "8 Si (4 at 2.92 and 4 at 3.42 Å), 6 Pt (4 at 3.09 and 2 at 3.10 Å) and 2 Cu at 3.10 Å", "Pt1": "4 Si at 2.42 Å, 4 Cu at 2.76 Å and 4 Sc at 3.10 Å [distorted cuboctahedron]", "Pt2": "5 Si (1 at 2.35 and 4 at 2.42 Å) and 4 Sc at 3.09 Å", "Cu": "4 Si at 2.42 Å, 4 Pt at 2.76 Å and 4 Sc at 3.10 Å [distorted cuboctahedron]", "Si1 and Si2": "4 Pt at 2.42 Å, 4 Si at 2.76 Å and 4 Sc at 3.42 Å", "Si3": "3 Pt (1 at 2.35 and 2 at 2.42 Å), 2 Cu at 2.42 Å and 4 Sc at 2.92 Å"}, "shortest_distances_of_other_pairs_Å": {"Sc–Sc": 3.9, "Pt–Pt": 3.9, "Cu–Cu": 3.9}, "lowest_mixture_of_other_formulas": [{"formula": "Sc5Pt9Si7", "space_group": "P-6", "share_of_atoms": 0.7, "formation_energy_eV_per_atom": -1.187, "structure_is_from": "the Materials Project"}, {"formula": "ScCu2Si2", "space_group": "I4/mmm", "share_of_atoms": 0.167, "formation_energy_eV_per_atom": -0.527, "structure_is_from": "the Materials Project"}, {"formula": "Si", "share_of_atoms": 0.092}, {"formula": "Cu4Si", "space_group": "P2_13", "share_of_atoms": 0.042, "formation_energy_eV_per_atom": -0.081, "structure_is_from": "our own calculations"}], "energy_above_that_mixture_meV_per_atom": 2}, "notes_on_the_results": {"notes": ["The relaxed crystal is itself among the listed phases, one from Alexandria.", "No lower state came from starting with parallel or opposed spins."]}, "run_times": {"relaxation_and_ground_state": ["The learned potential PET-MAD, first guess at the structure, which DFT may not use (10 atoms): 9 s on 4 vCPUs (Intel Xeon).", "r²SCAN single point, 11 runs: from 11 s (10 atoms, 256 k-points, light settings) to 53 s (20 atoms, 98 k-points, spin-polarised, light settings) on 4 vCPUs (AMD EPYC), summing to 4.4 min.", "r²SCAN single point, 2 runs (20 atoms, spin-polarised, light settings): 19 s (100 k-points) and 31 s (128 k-points) on 16 vCPUs (AMD EPYC).", "r²SCAN relaxation (10 atoms, 256 k-points, 5 steps): 11 s on 16 vCPUs (AMD EPYC).", "r²SCAN single point with band energies (10 atoms, 294 k-points, bands at 149 k-points): 15 s on 16 vCPUs (AMD EPYC).", "r²SCAN single point with density of states (10 atoms, 128 k-points, 1,024-point k-mesh for the density of states): 22 s on 4 vCPUs (AMD EPYC).", "r²SCAN+SOC single point with density of states (10 atoms, 128 k-points, 1,024-point k-mesh for the density of states): 37 s on 16 vCPUs (AMD EPYC).", "Together these used 50 vCPU-minutes."]}}